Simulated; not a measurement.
{"formula": "BaAl2H8", "space_group": "R-3m", "property": "relaxed structure and formation energy", "method": {"name": "r²SCAN", "program": "dft", "known_error": "On compounds other than oxides and halides in our tests, it missed measured formation enthalpies by 0.06 eV per atom and volumes by 1.6% on average. Its competing phases and elements may have used any of our builds. Put on one zero, their energies agreed within 0.13 meV per atom in nine of ten, but about one magnetic run in fifty ended in another state."}, "notes": ["A learned potential took the relaxation's first steps, and DFT finished it. No distortion of lower symmetry was looked for, except any that an order of spins or orbitals brings, so the crystal may be unstable against one.", "The hull is built from a list of measured and predicted phases of these elements, in the same method. Most of those were relaxed by a learned potential and then loosely by DFT, which in a few left the potential's cell as it was.", "The formation energy leaves out zero-point energy, which matters with so much hydrogen.", "A label such as H1 counts that element's sites, in the structure's order.", "The formation energy is relative to bcc Ba, fcc Al and H₂ molecules.", "Our list of phases has no other structure of this formula, so none was compared.", "The gap in r²SCAN is typically 20 to 30% too narrow, by our tests."], "structure": {"cell": {"a": 5.182, "c": 18.701}, "sites": [["Ba", "3a", 0, 0, 0], ["Al", "6c", 0, 0, 0.2274], ["H", "6c", 0, 0, 0.1412], ["H", "18h", 0.1677, 0.8323, 0.404]], "relaxed_in": "r²SCAN", "before_relaxation": {"source": "a calculated one from the Alexandria database", "space_group": "R-3m", "cell": {"a": 5.083, "c": 18.664}, "sites": [["Ba", "3a", 0, 0, 0], ["Al", "6c", 0, 0, 0.2267], ["H", "6c", 0, 0, 0.14], ["H", "18h", 0.1636, 0.8364, 0.4043]]}}, "values": {"formation_energy_eV_per_atom": -0.267, "energy_above_hull_meV_per_atom": 39, "cohesive_energy_eV_per_atom": 2.8, "band_gap_eV": 4.27, "gap_is_direct": false, "least_direct_gap_eV": 4.57, "density_g_per_cm3": 2.28, "volume_Å3_per_atom": 13.18, "magnetic_order": "none", "dimensions_of_bonding": 3, "is_polar": false, "nearest_neighbours_Å": {"Al–H": 1.61, "Ba–H": 2.64}, "neighbours": {"Ba": "14 H (2 at 2.64 and 12 at 2.91 Å)", "Al": "4 H (1 at 1.61 and 3 at 1.63 Å) [AlH₄ tetrahedron, angles 105 to 114°]", "H1": "1 Al at 1.61 Å and 1 Ba at 2.64 Å", "H2": "1 Al at 1.63 Å and 2 Ba at 2.91 Å"}, "shortest_distances_of_other_pairs_Å": {"Ba–Al": 3.59, "Al–Al": 3.76}, "lowest_mixture_of_other_formulas": [{"formula": "BaAlH5", "space_group": "Pna2_1", "share_of_atoms": 0.636, "formation_energy_eV_per_atom": -0.441, "structure_is_from": "the Materials Project"}, {"formula": "AlH3", "space_group": "R-3c", "share_of_atoms": 0.364, "formation_energy_eV_per_atom": -0.068, "structure_is_from": "the Materials Project"}], "energy_above_that_mixture_meV_per_atom": 39}, "notes_on_the_results": {"notes": ["Through its 14 H, Ba shares edges with 6 Ba and 6 Al, and corners with 2 Al. Through its 4 H, Al shares edges with 3 Ba, and a corner with 1 Ba.", "The relaxed crystal is itself among the listed phases, one from Alexandria.", "No moments survive from a start with parallel spins.", "The band gap is indirect, from a point near k = (0.28, 0.36, 1) to the zone-boundary point k = (0, 0, 1.5). The least direct gap lies at the zone-boundary point k = (0, 0, 1.5). Here k is in the reciprocal axes of the conventional cell."]}, "run_times": {"relaxation_and_ground_state": ["The learned potential PET-MAD, first guess at the structure, which DFT may not use (11 atoms): 14 s on 4 vCPUs (Intel Xeon).", "r²SCAN single point, 2 runs (11 atoms): 5 s (245 k-points) and 7 s (108 k-points, spin-polarised) on 4 vCPUs (Intel Xeon 6975P-C).", "r²SCAN relaxation (11 atoms, 108 k-points, 5 steps): 11 s on 4 vCPUs (Intel Xeon Platinum 8259CL).", "r²SCAN single point with band energies, 3 runs (11 atoms, 108 k-points): from 4 s (bands at 19 k-points) to 23 s (bands at 61 k-points) on 4 vCPUs, summing to 33 s.", "Together these used 4.7 vCPU-minutes."]}}